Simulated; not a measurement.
{"formula": "La4CuN2", "space_group": "Cmcm", "property": "plasma frequency and Fermi velocity", "method": {"name": "r²SCAN", "program": "The DFT code and BoltzTraP2 26.3.1", "known_error": "In our tests on 28 metals, its plasma frequencies missed the measured ones by 13% in the median and were mostly too high, most of all in the magnets Fe and FeSn, at 1.7 and 2.6 times the measured."}, "notes": ["BoltzTraP2 interpolated the bands from 332 irreducible k-points. The sums over the Fermi surface are at 300 K, without spin–orbit coupling. The plasma frequency is Drude's, unscreened. All electrons are taken to have one mean free path λ, which isn't calculated. Correlations that make electrons heavier are left out.", "These are the figures of the magnetic order that is given, and can change much with that order.", "The remaining notes are on the crystal's structure and ground state.", "r²SCAN can give a metal moments that are too large, or that the real one lacks, and can choose the wrong order."], "caution": "The crystal's structure or ground state is in some doubt; see the notes after the results.", "values": {"plasma_frequency_eV": 2.25, "rms_fermi_velocity_1e5_m_per_s": 2.71, "resistivity_times_mean_free_path_1e-16_ohm_m2": 28.1, "lowest_plasma_frequency_eV": 2.0, "highest_plasma_frequency_eV": 2.39, "resistivity_times_mean_free_path_along_best_axis_1e-16_ohm_m2": 24.0, "resistivity_times_mean_free_path_along_worst_axis_1e-16_ohm_m2": 35.1, "spin_polarisation_of_current_percent": 5}, "structure": {"cell": {"a": 3.746, "b": 12.619, "c": 13.652}, "sites": [["La", "4a", 0, 0, 0], ["La", "4c", 0, 0.4345, 0.25], ["La", "8f", 0, 0.2638, 0.6098], ["Cu", "4c", 0, 0.1078, 0.25], ["N", "8f", 0, 0.3592, 0.0499]], "relaxed_in": "r²SCAN", "starting_structure": "a calculated one from the Alexandria database"}, "ground_state": {"method": "r²SCAN", "program": "dft", "energy_above_hull_meV_per_atom": 86, "magnetic_order": "ferromagnetic", "kind_of_order_is_decided_in_this_method": false}, "notes_on_the_results": {"notes": ["The plasma frequency is 2.39 eV along a, 2.35 along b and 2.00 along c, with a root mean square of 2.25.", "The resistivity times λ is 24.0 × 10⁻¹⁶ Ω m² along a, 27.2 along b and 35.1 along c, with a harmonic mean of 28.1.", "The mean plasma frequency is 1.64 eV for the majority spin and 1.55 eV for the minority spin, which add in squares. In these sums the two spins have 0.37 and 0.24 states per eV and atom, with root-mean-square velocities of 2.53 and 2.99 × 10⁵ m/s. With one relaxation time, the current's spin polarisation is 5%, in favour of the majority spin.", "The remaining notes are on the crystal's structure and ground state.", "The magnetic order is undecided, since the lowest states are too close to rank with confidence."]}, "run_times": {"this_property": ["r²SCAN single point with band energies, 5 runs (14 atoms, 320 k-points, spin-polarised): from 48 s (bands at 332 k-points) to 4.1 min (bands at 320 k-points) on 16 vCPUs, summing to 8.8 min.", "BoltzTraP2, band interpolation and Boltzmann transport, 3 runs (14 atoms): from 3 s (19 bands, 54 irreducible k-points) to 4 s (21 bands, 332 irreducible k-points) on 4 vCPUs (AMD EPYC), summing to 11 s.", "Together these used 2.4 vCPU-hours."]}}